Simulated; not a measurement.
{"title": "Diffusion of Zr through CuAl₂, by Al vacancies", "series": ["Guests in CuAl₂, on the Al site", "Zr in intermetallic compounds, on a host atom's site"], "method": "Plane-wave PAW DFT in our DFT code, in a neutral periodic cell of the ideal crystal, of fixed size, at 0 K, with no zero-point energy or spin–orbit coupling. The learned potential PET-MAD-S 1.6 proposed starting structures, and gives none of the values. r²SCAN relaxed them with quicker settings: a 2×2×2 k-mesh, a smearing of 0.2 eV, coarser grids, larger cores for a host's late metals, and plane waves that fade out around 390 eV. r²SCAN's energies are single points at those structures, on a 6×6×5 mesh (interpolated from a coarser one) with that cutoff at 450 eV and a search for lower electronic and magnetic states, and are extrapolated from a smearing of 0.1 eV to none. PBEsol, RPBE and optB86b-vdW gave single points on the coarse mesh, with spin only where r²SCAN has moments and with those structures stretched to each one's own lattice, and take r²SCAN's correction for the mesh.", "search": "The potential found 23 forms and tried 108 paths between them. r²SCAN then made 24 relaxations, screened the saddles that could matter by single points, and made 12 climbing-image elastic bands, from bent starts. No saddle's vibrations were calculated. The search allows one vacancy, within 5.9 Å of the guest, and at most one host atom on a wrong site, so it leaves out clusters of vacancies. This is diffusion through the perfect lattice, while in a real film grain boundaries are often much faster.", "definitions": "The migration barrier is the highest saddle of the lowest path found on which the guest can travel without end, over the defect's lowest form. The pair has to travel as a whole, so the vacancy must also get round the guest, or leave it and come back. A binding energy is positive where the two attract. The activation energies are the highest saddle over the lone guest on its site, with and without the cost of making the vacancy, and hold at low temperature while few guests are paired. But where a vacancy costs less than the binding energy, most guests on these sites are paired in equilibrium, so the one with equilibrium vacancies counts from the pair, and equals the migration barrier. Clusters aren't allowed for. A guest that prefers another sort of site has to pay that difference too. A removed host atom goes to a reservoir at either of two limits. Each is where the host meets that pure element (face-centred cubic Cu; face-centred cubic Al) or, if that comes first, where the other element's vacancies cost nothing. Each method has its own limits, which are named as in r²SCAN. These are outer bounds, which ignore antisites, the host's other compounds and any that the guest would form. A relaxation volume is by how much the defect would swell the crystal at a fixed shape (which the bulk modulus also assumes), and directions are on the conventional cell's three axes.", "known_errors": "Against measurements, the main method's activation energies with equilibrium vacancies, taken at a pure element's chemical potential or midway between the two and not at these records' narrower limits, were 51% off on average (2.25 eV, and at worst 101% too high, for Mo in MoSi₂) for 10 cases in TiC, ZrC, NbC, NiAl, MoSi₂, TiSi₂, CoSi₂ and TiN, and 9 were too high. That misses our mark for the values. The other functionals erred alike. The cell's size and the search's limits explain a part. The rest, which wasn't tested, is probably that real samples are off stoichiometry, and diffuse by clusters of defects or along boundaries. So diffusion in a real film may be many decades faster. The barrier wasn't checked apart from the other terms. In tests, a final mesh 1.6 times as dense moved 9 barriers by 0.01 eV on average (0.4% of their size, and 0.03 eV at most), and 21 vacancies' formation energies by 0.03 eV on average (1.4% of their size, and 0.13 eV at most). Cells of twice the size moved 14 barriers by 0.09 eV on average (3.0% of their size, and 0.39 eV at most), and 12 vacancies' formation energies by 0.07 eV on average (2.3% of their size, and 0.29 eV at most). VASP in our DFT code's place moved 7 barriers by 0.01 eV on average (0.3% of their size, and 0.02 eV at most), and 4 vacancies' formation energies by 0.01 eV on average (0.3% of their size, and 0.02 eV at most). The search can miss a lower path or form. Of 53 routes that a test searched again, twice as hard and with other potentials, 4 ended with a saddle or a resting form over 0.1 eV lower, and 2 with one that much higher, by up to 23% of the barrier. Binding energies are less sure in proportion. The denser mesh moved 7 of them by 0.03 eV on average (9% of their size, and 0.06 eV at most), and the larger cells moved 10 by 0.04 eV (10%, and 0.14 eV at most).", "host": {"name": "CuAl₂", "structure": "the θ phase", "space_group": "I4/mcm (140)", "r²SCAN lattice constants, Å": [6.001, 6.001, 4.801], "r²SCAN bulk modulus, GPa": 114, "supercell": "96 sites, at least 12 Å from their images", "formation energy, eV per atom": {"r²SCAN": -0.16, "PBEsol": -0.17, "RPBE": -0.15, "optB86b-vdW": -0.16}, "r²SCAN mean Bader charges, e": {"Cu": -2.1, "Al": 1.06}, "r²SCAN chemical potentials, in eV from the pure elements'": {"Cu-rich": {"Cu": 0.0, "Al": -0.24}, "Al-rich": {"Cu": -0.48, "Al": 0.0}}}, "values": {"migration barrier, eV": {"r²SCAN": 1.95, "PBEsol": 1.81, "RPBE": 1.68, "optB86b-vdW": 1.7}, "vacancy's formation energy, eV": {"against pure Al": {"r²SCAN": 1.33, "PBEsol": 1.5, "RPBE": 1.3, "optB86b-vdW": 1.4}, "Cu-rich": {"r²SCAN": 1.09, "PBEsol": 1.24, "RPBE": 1.07, "optB86b-vdW": 1.16}, "Al-rich": {"r²SCAN": 1.33, "PBEsol": 1.5, "RPBE": 1.3, "optB86b-vdW": 1.4}}, "activation energy with equilibrium vacancies, eV": {"Cu-rich": {"r²SCAN": 1.95, "PBEsol": 1.81, "RPBE": 1.68, "optB86b-vdW": 1.7}, "Al-rich": {"r²SCAN": 1.99, "PBEsol": 2.02, "RPBE": 1.86, "optB86b-vdW": 1.92}}, "binding energy of the lowest pair, eV": {"r²SCAN": 1.29, "PBEsol": 1.29, "RPBE": 1.12, "optB86b-vdW": 1.17}, "activation energy at a fixed concentration of vacancies, eV": {"r²SCAN": 0.66, "PBEsol": 0.52, "RPBE": 0.56, "optB86b-vdW": 0.53}, "the path's highest hop that moves the guest": {"in which": "the guest moves 2.54 Å", "its top over the lowest pair, eV": {"r²SCAN": 1.95, "PBEsol": 1.76, "RPBE": 1.68, "optB86b-vdW": 1.7}}, "directions": "That barrier is for travel along [0 0 1] or any equivalent. A vacancy that goes further than 5.9 Å from the guest wasn't tried, and might open more directions at that barrier.", "migration barrier within the (1 1 0) plane or any equivalent (an upper bound), eV": {"r²SCAN": 2.03, "PBEsol": 1.94, "RPBE": 1.82, "optB86b-vdW": 1.83}, "migration barrier in all three dimensions (an upper bound), eV": {"r²SCAN": 3.06, "PBEsol": 3.0, "RPBE": 2.68, "optB86b-vdW": 2.83}, "agreement": "r²SCAN, PBEsol, RPBE and optB86b-vdW put the migration barrier from 1.68 to 1.95 eV, a spread of 14% of r²SCAN's value."}, "rates": {"about": "Each is log₁₀ of a rate in s⁻¹, as ν exp(−E/kT) with that functional's energy. ν is 2.3 THz, the frequency in a sine-shaped well of the limiting hop's r²SCAN height, length and mass. That leaves out the entropy and the number of equivalent hops, which can add two or more decades, and an error of 0.1 eV is 0.75 decades at 400 °C.", "one pair's passages over the highest saddle": {"100 °C": {"r²SCAN": -14.0, "PBEsol": -12.1, "RPBE": -10.4, "optB86b-vdW": -10.7}, "400 °C": {"r²SCAN": -2.3, "PBEsol": -1.2, "RPBE": -0.2, "optB86b-vdW": -0.4}, "800 °C": {"r²SCAN": 3.2, "PBEsol": 3.9, "RPBE": 4.5, "optB86b-vdW": 4.4}}}, "the lowest form, in r²SCAN": {"form": "The guest lies off the sites, 1.35 Å from the nearest. Empty sites: Al (1.4 Å from the guest), Al (1.4 Å from the guest).", "guest's nearest atoms' distances, Å": {"Al": [2.87, 2.87, 2.87, 2.87, 3.0, 3.0, 3.55, 3.55, 3.55, 3.56], "Cu": [3.17, 3.17, 3.17, 3.18, 3.18, 3.18, 3.18, 3.18]}, "guest's Bader charge, e": 1.3, "guest's Bader volume, Å³": 16.7, "guest's moment, μB": 0.0, "relaxation volume, Å³": -6.2, "atoms around the guest (x y z from it, Å)": "Al 0.97 0.97 2.52; Al -0.97 -0.97 2.52; Al 0.97 0.97 -2.52; Al -0.97 -0.97 -2.52; Al 2.12 2.12 0.00; Al -2.12 -2.12 0.00; Cu 0.05 2.94 1.19; Cu -2.94 -0.05 1.19; Cu 0.05 2.94 -1.19; Cu -2.94 -0.05 -1.19; Cu 2.95 0.05 1.19; Cu -0.05 -2.95 1.19; Cu -0.05 -2.95 -1.19; Cu 2.95 0.05 -1.19"}, "the highest saddle, in r²SCAN": {"on a hop in which": "the guest moves 2.54 Å", "guest's nearest atoms' distances, Å": {"Cu": [2.56, 2.56, 3.19, 3.19, 3.19, 3.19], "Al": [2.85, 2.85, 2.85, 2.85]}, "guest's Bader charge, e": 1.28, "guest's Bader volume, Å³": 16.6, "guest's moment, μB": 0.0, "relaxation volume, Å³": 1.3, "atoms around the guest (x y z from it, Å)": "Cu -1.81 -1.81 0.00; Cu 1.81 1.81 0.00; Al 0.52 -2.51 -1.24; Al -2.51 0.52 1.24; Al 2.51 -0.51 -1.24; Al -0.51 2.51 1.24; Cu -1.54 -1.53 2.34; Cu -1.53 -1.53 -2.34; Cu 1.53 1.54 2.34; Cu 1.54 1.53 -2.34; Al 2.23 -2.23 1.15; Al -2.23 2.23 -1.15; Al 0.47 -0.47 -3.38; Al -0.47 0.47 3.38"}, "path": {"about": "Energies here are r²SCAN's with the quicker settings, over form A, which is the lowest with the final ones. These hops can be repeated without end, and each round advances the guest by 2.4 Å along [0 0 1] on average.", "forms": {"A": {"energy, eV": 0.0, "form": "The guest lies off the sites, 1.35 Å from the nearest. Empty sites: Al (1.4 Å from the guest), Al (1.4 Å from the guest)."}, "B": {"energy, eV": 1.31, "form": "The guest is on a site of Al, 0.57 Å from its centre. Empty site: Al (6.4 Å from the guest)."}, "C": {"energy, eV": 1.37, "form": "The guest lies off the sites, 0.72 Å from the nearest. Empty or shared sites: Al (0.7 Å from the guest), Al (2.0 Å from the guest), Al (5.5 Å from the guest). An atom of Al (2.8 Å from the guest) lies off the sites, 2.42 Å from an atom of Cu."}, "D": {"energy, eV": 1.34, "form": "The guest is on a site of Al, 0.17 Å from its centre. Empty site: Al (2.7 Å from the guest)."}}, "hops": [{"from": "B", "to": "C", "in which": "an atom of Al moves 2.62 Å", "top, eV": 1.89}, {"from": "C", "to": "D", "in which": "an atom of Al moves 2.97 Å", "top, eV": 1.92}, {"from": "D", "to": "D", "in which": "the guest moves 2.54 Å", "top, eV": 1.97}, {"from": "D", "to": "C", "in which": "an atom of Al moves 2.97 Å", "top, eV": 1.92}, {"from": "C", "to": "B", "in which": "an atom of Al moves 2.62 Å", "top, eV": 1.89}]}, "run_times": ["r²SCAN relaxation of the perfect supercell, in our DFT code (96 atoms): 31 s on 16 vCPUs (AMD EPYC).", "r²SCAN single points at the full cutoff, on the fine mesh with a search for lower electronic states, and on the coarse mesh, in our DFT code, 3 runs (95 to 96 atoms): 381 to 578 s each on 16 vCPUs (AMD EPYC).", "single points in PBEsol, RPBE, optB86b-vdW, in our DFT code, 3 runs (95 to 96 atoms): 53 to 156 s each on 8 vCPUs (AMD EPYC, Intel Xeon).", "relaxations of a reference crystal or molecule in each functional, in our DFT code, 8 runs (1 to 6 atoms): 5 to 119 s each on 8 vCPUs (AMD EPYC).", "a search for forms and paths with the learned potential PET-MAD-S 1.6, which only proposes structures (95 atoms): 926 s on 8 vCPUs (Intel Xeon).", "a stretch of the search for the lowest path, which is many r²SCAN relaxations and elastic bands, in our DFT code (95 atoms): 177 s on one H100.", "r²SCAN single points at the full cutoff, on the fine mesh with a search for lower electronic states, and on the coarse mesh, in our DFT code, 7 runs (95 atoms): 24 to 33 s each on one H100.", "single points in PBEsol, RPBE, optB86b-vdW, in our DFT code (95 atoms): 36 s on one H100.", "a search for single sites' forms with the learned potential PET-MAD-S 1.6, which only proposes structures, 2 runs (95 to 96 atoms): 83 to 171 s each on 4 vCPUs (AMD EPYC, Intel Xeon).", "r²SCAN relaxations of one site, in our DFT code, 2 runs (95 to 96 atoms): 47 to 51 s each on 8 vCPUs (AMD EPYC)."]}